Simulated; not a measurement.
{"formula": "ScPt2Zn", "space_group": "I4/mmm", "property": "relaxed structure and formation energy", "method": {"name": "r²SCAN", "program": "our DFT code", "known_error": "On alloys and other crystals with few anions or none in our tests, it missed measured formation enthalpies by 0.05 eV per atom and volumes by 1.5% on average. Its competing phases and elements may have used one too. Put on one zero, their energies agreed within 0.13 meV per atom in nine of ten, but about one magnetic run in fifty ended in another state."}, "notes": ["A learned potential took the relaxation's first steps, and DFT finished it. No distortion of lower symmetry was looked for, except any that an order of spins or orbitals brings, so the crystal may be unstable against one.", "The values with spin–orbit coupling rest on a further run, with no atom moved. All the others leave it out. In our tests on six compounds, our DFT code and VASP differed by 0.01 eV per atom on average in the coupling's effect on the formation energy.", "The hull is built from a list of measured and predicted phases of these elements, in the same method. Most of those were relaxed by a learned potential and then loosely by DFT, which in a few left the potential's cell as it was.", "In our tests the cohesive energies of 22 transition metals missed by 0.4 eV per atom on average, and a compound carries its elements' errors in proportion.", "The states at the Fermi level are averaged over about 0.1 eV."], "structure": {"cell": {"a": 4.102, "c": 7.431}, "sites": [["Sc", "2a", 0, 0, 0], ["Pt", "4d", 0, 0.5, 0.25], ["Zn", "2b", 0, 0, 0.5]], "relaxed_in": "r²SCAN", "before_relaxation": {"source": "a calculated one from the Open Quantum Materials Database", "space_group": "I4/mmm", "cell": {"a": 4.128, "c": 7.509}, "sites": [["Sc", "2a", 0, 0, 0], ["Pt", "4d", 0, 0.5, 0.25], ["Zn", "2b", 0, 0, 0.5]]}}, "values": {"formation_energy_eV_per_atom": -1.049, "energy_above_hull_meV_per_atom": 0, "cohesive_energy_eV_per_atom": 5.26, "band_gap_eV": 0.0, "states_at_fermi_level_per_eV_per_atom": 0.27, "unenhanced_sommerfeld_coefficient_mJ_per_K2_per_mol_of_atoms": 0.63, "density_g_per_cm3": 13.29, "volume_Å3_per_atom": 15.63, "magnetic_order": "none", "formation_energy_with_spin_orbit_eV_per_atom": -1.02, "band_gap_with_spin_orbit_eV": 0.0, "states_at_fermi_level_with_spin_orbit_per_eV_per_atom": 0.29, "dimensions_of_bonding": 3, "is_polar": false, "nearest_neighbours_Å": {"Pt–Zn": 2.77, "Sc–Pt": 2.77}, "neighbours": {"Sc": "8 Pt at 2.77 Å and 4 Zn at 2.90 Å [cuboctahedron]", "Pt": "4 Sc at 2.77 Å, 4 Zn at 2.77 Å and 4 Pt at 2.90 Å [cuboctahedron]", "Zn": "8 Pt at 2.77 Å and 4 Sc at 2.90 Å [cuboctahedron]"}, "lowest_mixture_of_other_formulas": [{"formula": "Sc2Pt5Zn", "space_group": "Pbam", "share_of_atoms": 0.444, "formation_energy_eV_per_atom": -1.132, "structure_is_by_analogy": true}, {"formula": "ScPtZn", "space_group": "Cmcm", "share_of_atoms": 0.333, "formation_energy_eV_per_atom": -1.015, "structure_is_from": "the Materials Project"}, {"formula": "ScPt4Zn3", "space_group": "I4/mmm", "share_of_atoms": 0.222, "formation_energy_eV_per_atom": -0.854, "structure_is_by_analogy": true}], "energy_above_that_mixture_meV_per_atom": -17}, "notes_on_the_results": {"notes": ["The formation energy is relative to hcp Sc (ferromagnetic in r²SCAN, unlike the real metal; the moments lower it by about 40 meV per atom), fcc Pt and hcp Zn.", "Learned potentials relaxed some other structures of this formula and put them higher, and DFT didn't calculate them. The nearest is in space group Fm-3m, and is estimated to lie about 65 meV per atom higher.", "The relaxed crystal is itself among the listed phases, one from OQMD.", "No lower state came from starting with parallel spins."]}, "run_times": {"relaxation_and_ground_state": ["The learned potential PET-MAD, first guess at the structure, which DFT may not use (4 atoms): 14 s on 4 vCPUs (Intel Xeon).", "Our DFT code, r²SCAN single point, 4 runs (4 atoms): from 6 s (600 k-points, light settings) to 8 s (600 k-points, spin-polarised, light settings) on 4 vCPUs (AMD EPYC), summing to 29 s.", "Our DFT code, r²SCAN relaxation (4 atoms, 600 k-points, 6 steps): 11 s on 4 vCPUs (AMD EPYC).", "Our DFT code, r²SCAN relaxation (4 atoms, 3,456 k-points, 7 steps): 11 s on 16 vCPUs (AMD EPYC).", "Our DFT code, r²SCAN single point with band energies (4 atoms, 800 k-points, bands at 301 k-points): 13 s on 4 vCPUs (AMD EPYC).", "Our DFT code, r²SCAN single point with density of states (4 atoms, 14×14×14 k-mesh): 17 s on 4 vCPUs (AMD EPYC).", "Our DFT code, r²SCAN+SOC single point with density of states (4 atoms, 14×14×14 k-mesh): 15 s on 16 vCPUs (AMD EPYC).", "Together these used 13 vCPU-minutes."]}}